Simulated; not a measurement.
{"formula": "Ca4Ta2O9", "space_group": "P2_1/c", "property": "point defect", "of": {"defect": "O vacancy", "site": ["O", "4e", 0.1979, 0.7039, 0.6293]}, "method": {"name": "r²SCAN supercell at one k-point, searched from several starting structures in PBEsol, corrected for its size, and set against HSE06's band edges", "program": "VASP 6.6.1, with our DFT code for the band edges and the permittivity, our DFT code for the search for higher spins, and pydefect 0.10.1 for the correction", "known_error": "Seven anion vacancies' levels were 0.6 eV from measured ones on average; formation energies were 0.5 eV off for Schottky and Frenkel pairs, nearly all in halides, and a like calculation of neutral oxygen vacancies was 0.8 eV off."}, "notes": ["The remaining notes are on the crystal's structure and ground state.", "In a wide-gap oxide of Ti, V, Nb, Ta, Mo or W, the gap in r²SCAN is typically 0 to 15% below the measured edge of absorption, by our tests."], "caution": "Some of these results are doubtful; see the notes after them.", "structure": {"cell": {"a": 9.807, "b": 5.519, "c": 17.046, "beta": 124.04}, "sites": [["Ca", "2a", 0, 0, 0], ["Ca", "2d", 0.5, 0, 0.5], ["Ca", "4e", 0.0463, 0.0196, 0.395], ["Ca", "4e", 0.2855, 0.5033, 0.7709], ["Ca", "4e", 0.3773, 0.0183, 0.0715], ["Ta", "4e", 0.174, 0.5079, 0.3358], ["Ta", "4e", 0.3322, 0.5105, 0.1641], ["O", "4e", 0.0458, 0.699, 0.7498], ["O", "4e", 0.1226, 0.6154, 0.4238], ["O", "4e", 0.172, 0.1702, 0.5533], ["O", "4e", 0.1979, 0.7039, 0.6293], ["O", "4e", 0.2236, 0.0923, 0.735], ["O", "4e", 0.2638, 0.2103, 0.4038], ["O", "4e", 0.378, 0.6783, 0.3987], ["O", "4e", 0.4434, 0.6183, 0.1069], ["O", "4e", 0.48, 0.2089, 0.2176]], "relaxed_in": "r²SCAN", "starting_structure": "a calculated one from the Materials Project"}, "values": {"host_band_gap_eV": 5.58, "stable_charges": null, "transition_levels": [{"charges": "+2/+1", "above_valence_band_eV": 3.77, "below_conduction_band_eV": 1.81}, {"charges": "+1/0", "above_valence_band_eV": 4.49, "below_conduction_band_eV": 1.09}, {"charges": "0/-1", "above_valence_band_eV": 5.22, "below_conduction_band_eV": 0.36}], "formation_energy_with_fermi_level_at_valence_band_top_eV": {"+2": -6.27, "+1": -2.51, "0": 1.98, "-1": 7.2}, "formation_energy_with_fermi_level_in_mid_gap_eV": -0.69, "growth_for_these_energies": {"favours_the_defect": "most", "chemical_potentials_from_elements_at_0_K_eV": {"O": -4.88}, "in_equilibrium_with": ["elemental Ta", "solid CaO from the Materials Project"]}, "opposite_growth": {"chemical_potentials_from_elements_at_0_K_eV": {"O": -1.1}, "in_equilibrium_with": ["O₂ gas at 1000 K and 1 bar"], "adds_to_formation_energy_eV": 3.78}, "unpaired_electrons": {"+2": 0, "+1": 1, "0": 0, "-1": 1}, "capture_of_a_carrier": {"charge_before": 1, "captures": "hole", "zero_phonon_line_eV": 3.76, "relaxation_energy_eV": null, "mean_phonon_energy_meV": null, "huang_rhys_factor": null, "classical_barrier_to_nonradiative_capture_eV": null, "emission_peak_if_radiative_eV": null, "emission_width_at_300_K_eV": null}}, "ground_state": {"method": "r²SCAN", "program": "our DFT code", "energy_above_hull_meV_per_atom": 0, "magnetic_order": "none"}, "notes_on_the_results": {"notes": ["Charges from +2 to −2 were calculated, in a supercell of 120 atoms whose images lie 11.0 Å apart. There, at one mean-value k-point, away from Γ, VASP relaxed twelve defect structures with PBEsol, and then, with r²SCAN, the best at each charge that the defect held. A relaxation stops, often at its first step in the second functional, once it is predicted to gain under 4 meV more in the first or 8 meV in the second, and that gain is counted. One that runs out of steps may have up to 50 meV left. The size correction (after Kumagai and Oba) uses a static permittivity of 19 to 36 by axis. Of three sites it is on the one that is lowest at a charge of +2, by 0.07 and 0.11 eV in PBEsol. Its other charges were started only there, and on another site its levels may differ. Of the nine sites that O has, only three were calculated.", "Aligned by the mean electrostatic potential, HSE06's valence-band top lies 0.74 eV below r²SCAN's, and its conduction-band bottom 0.34 eV above r²SCAN's, whose gap is 4.50 eV with the supercell's settings. These values leave out spin–orbit coupling, which narrows the ground state's gap by 0.05 eV. Unless it is said below, a deep level stays put while those edges move, so its depth changes by that edge's shift.", "At a charge of +2, its nearest Ta (at first 1.92 Å away) moves about 0.25 Å outwards, and its 2 nearest Ca (at first 2.26 to 2.34 Å away) move about 0.15 Å outwards. At a charge of +1, with one unpaired electron and 39% of the atoms' spin on one Ta, its nearest Ta (at first 1.92 Å away) moves about 0.1 Å outwards, and its 2 nearest Ca (at first 2.26 to 2.34 Å away) move by under 0.05 Å on average. At a charge of 0, its nearest Ta (at first 1.92 Å away) moves by under 0.05 Å on average, and its 2 nearest Ca (at first 2.26 to 2.34 Å away) move about 0.05 Å inwards. At a charge of −1, with one unpaired electron and 65% of the atoms' spin on one Ta, its nearest Ta (at first 1.92 Å away) moves about 0.1 Å inwards, and its 2 nearest Ca (at first 2.26 to 2.34 Å away) move about 0.05 Å inwards.", "Where a closed shell's last filled and first empty orbitals lay close in energy and were at least partly localised, our DFT code relaxed it in r²SCAN both without spin and as a triplet. For the charge of −2, where they lay 0.03 eV apart, the triplet puts an electron into the conduction band, and so isn't counted as a state of the defect; its total energy is 0.21 eV lower than the closed shell's. With the true, wider gap the defect might hold such a triplet, so the spin at −2 is unsure in r²SCAN. No state with opposed spins and no net moment was sought.", "For the charge of −2 the higher spin is passed over only for how its spread carriers are counted. With the true, wider gap the defect might hold them otherwise than in r²SCAN, and that spin might then be the lower. So the energy at a charge of −2 turns on that, and isn't settled. That leaves the list of stable charges unsettled.", "At a charge of +1 the defect can capture a hole from the valence-band top, which frees 3.76 eV. The energy that the atoms then give to phonons is too sensitive to the small forces that were left on the initial structure, so it isn't given, and nor is what follows from it. Any error in HSE06's gap passes into these energies. The hole is taken from its band's edge, though by this method it first traps itself in this crystal, by 1.06 eV, which would lower the zero-phonon line by as much.", "This method gives each carrier all of its band edge's move from r²SCAN to HSE06, or none of it, though a carrier may really take a part. Carriers in a wide orbital are given all of it, which raises the calculated state by 0.7 eV at a charge of −2, and may be too much. So the energy at a charge of −2 turns on that, and isn't settled.", "These numbers aren't settled, and are only for information. The charges that came out stable are +2, +1, 0 and −1. With the Fermi level at the valence-band top, the formation energy came out at 13.47 eV at a charge of −2.", "O₂ is taken as no richer than at 1000 K and 1 bar, and all else is at 0 K. With the Fermi level less than 3.14 eV above the valence-band top its energy is below zero, so it would form until it had pushed the Fermi level back.", "By this method, the last electron at a charge of −1 is bound hardly more deeply, if at all, than one that traps itself in the perfect crystal, which gains 0.35 eV with its self-interaction avoided. So it may belong or pass to the host, and that charge may not be stable. In such a compound of Ta, HSE06's gap may be too wide as well as too narrow, and the levels' depths err with it. The edges' error also passes into the formation energies of charged states, and of those with a shallow or localised carrier."]}, "run_times": {"this_property": ["Our DFT code, r²SCAN single point (60 atoms, 16 k-points): 13 s on 16 vCPUs (AMD EPYC).", "Our DFT code, HSE06 single point with band energies (60 atoms, 8 k-points, bands at 3 k-points): 5.3 min on 32 vCPUs (AMD EPYC).", "Our DFT code, r²SCAN single point with band energies (60 atoms, 30 k-points, bands at 4 k-points): 22 s on 16 vCPUs (AMD EPYC).", "Our DFT code, r²SCAN DFPT Γ-point phonons, permittivity and Born charges with their ground state (60 atoms, 16 k-points, further k-points of its own for the field's response): 6.3 min on 16 vCPUs (AMD EPYC).", "pydefect, finite-size charge corrections, 17 runs: 2 to 4 s each on 4 vCPUs (AMD EPYC), summing to 51 s.", "Our DFT code, r²SCAN relaxation of a supercell's atoms, to compare its spins (119 atoms, 1 k-point, 4 steps): 5.5 min on 4 vCPUs (Intel Xeon).", "Our DFT code, r²SCAN relaxation of a supercell's atoms, to compare its spins (119 atoms, 1 k-point, spin-polarised, 6 steps): 4.6 min on 16 vCPUs (Intel Xeon).", "Its runs, timed or not, include those on the perfect crystal, and any on an element, but not those behind its hull of competing phases."]}}